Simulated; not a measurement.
{"material": "amorphous SiO₂/largely crystalline HfO₂ with an oxide layer of 75% Ba and 25% Eu", "family": "dipole layers between amorphous silica and largely crystalline hafnia", "design": {"dopant": "Eu", "codopant": "Ba", "share": 75}, "added_cations_1e14_per_cm2": {"Ba": 5.44, "Eu": 1.81}, "method": "Learned potentials made this structure. NEP89 quenched the two films, and PET-MAD relaxed them, and then, with every mass set to 25 u, melted the middle of the stack at 5000 K, held it at 3200 K for 4.5 ps, cooled it to 1400 K in 9 ps and then to 100 K, and relaxed it. r²SCAN in VASP at 420 eV (PAW, Γ point, dipole correction) then relaxed it for up to 12 steps, towards 0.12 eV/Å. Atoms tagged 0 stayed where the potentials put them, and those tagged 2 moved as one body. A threshold shift is the vacuum step of a blank, which is the same stack with a layer of HfO₂, less this stack's. The learned potential is poor for open 4f shells, so it melted Y in place of Eu, and only the DFT relaxation tells the two apart. There Eu is trivalent, with its 4f electrons held in the core, so their levels are left out of the gap. Our DFT code has no PAW file of Eu, Gd or Yb with 4f in the core, so VASP calculated these cells. The undoped ones are our DFT code's.", "check_against_measurements": "This method missed its check: for six elements, differences between mean shifts were 0.32 V off, where 0.25 was allowed and predicting no change gives 0.44. That supports a large change's direction, and not its size. The other quantities are unchecked. No measured shift was compared for Ba. No measured shift was compared for Eu.", "limits": "There is no silicon channel, gate metal or fixed charge, and the layer was put at the interface by hand. The potentials have no explicit long-range electrostatics. PET-MAD's energies favour large dipoles more than r²SCAN's do, so it probably exaggerates differences between layers. The slab's free faces can set its gap. The melt's height is fixed by an assumed volume for each oxide, which the added thickness mostly repeats.", "note": "This is one small glass. Its step scatters from glass to glass by 0.6 to 1.2 V, depending on the layer, so only the mean of many is a prediction. A state's shares are of its weight inside VASP's PAW spheres, and another division would give other shares.", "zero_of_the_shifts": "The blank only adds HfO₂ to HfO₂, which should shift nothing, yet its vacuum step lies 0.26 ± 0.05 V from that of the stack with no layer, for an unknown cause. So the zero of these shifts is unsure by about that much, and those from the blank were mostly more negative than the measured ones.", "threshold_shift_of_all_cells_V": {"mean": -1.198, "standard_error": 0.086, "cells": 127, "mean_from_the_stack_with_no_layer": -0.934}, "r2SCAN": {"vacuum_step_hafnia_less_silica_eV": -0.117, "slab_gap_eV": 3.548, "highest_filled_state_shares": {"O": 0.87, "Si": 0.0, "Hf": 0.08, "Ba": 0.0, "Eu": 0.05}, "lowest_empty_state_shares": {"O": 0.52, "Si": 0.27, "Hf": 0.08, "Ba": 0.09, "Eu": 0.03}, "threshold_shift_V": -1.221, "largest_force_left_eV_per_angstrom": 0.263, "dopants": {"Ba": {"effective_coordination_number": 4.55, "oxygen_bond_angstrom": 2.615, "share_of_its_oxygens_on_Si": 0.54, "share_of_its_oxygens_on_Hf": 0.5}, "Eu": {"effective_coordination_number": 5.91, "oxygen_bond_angstrom": 2.308, "share_of_its_oxygens_on_Si": 0.08, "share_of_its_oxygens_on_Hf": 0.92}}, "Si_O_Si_bridges": 43, "oxygens_on_one_Si": 10, "O_O_bonds": 0}, "structure_from_the_learned_potentials": {"cell_angstrom": [10.5, 10.5, 30.0], "elements": "O Si O O O O Si O O O Si O O O Si O O Si O Si O Si O O O Si O Si Si O Si Si O O O O Si O O O O O Si O O O O O Si Si Si Si O O O O O O O O Si O O Si Si Si O O Si O Si O Hf O O O Hf Hf Hf O O O Hf Hf O O O Hf Hf O O Hf O O O O Hf O O Hf Hf Hf O O O O O O Hf O Hf O O O O O Hf O Hf Hf O Hf O Hf O O O O O O Hf O Hf O O O O O Hf Hf O O O O O O Ba O Ba O Eu O Ba O O Eu Ba O Ba Ba O", "tags": "10101111011001011011101010001011110111000010000100101010010000010110110022222221112212211212111112211222112221112121212121212121221122121211121111111111111111111", "positions_angstrom": [[8.488, 4.467, 15.401], [9.276, 6.598, 8.949], [0.97, 10.42, 10.223], [2.996, 5.014, 5.232], [8.072, 2.672, 13.408], [0.412, 8.258, 14.091], [0.347, 4.691, 12.773], [7.023, 0.462, 16.016], [1.563, 6.036, 6.963], [8.8, 6.43, 10.485], [0.09, 0.865, 11.282], [9.256, 2.443, 7.517], [2.486, 1.594, 8.956], [8.878, 9.852, 14.65], [8.118, 1.306, 7.406], [9.089, 1.542, 11.164], [4.718, 4.622, 12.299], [5.619, 5.34, 8.503], [6.517, 1.124, 11.992], [2.601, 0.309, 10.007], [10.474, 3.592, 13.908], [3.418, 9.474, 7.486], [10.462, 10.39, 12.589], [8.483, 7.932, 8.431], [2.177, 9.298, 17.026], [4.455, 5.193, 5.935], [5.246, 6.572, 5.573], [1.819, 4.564, 6.3], [5.466, 0.414, 16.43], [4.248, 5.209, 7.593], [8.652, 0.338, 15.942], [1.18, 3.548, 10.336], [1.949, 4.986, 12.969], [0.089, 4.403, 11.204], [0.328, 7.123, 8.896], [7.091, 5.992, 12.338], [9.774, 9.173, 13.475], [2.64, 4.27, 10.596], [0.644, 3.569, 8.804], [4.739, 2.2, 7.649], [10.146, 8.079, 6.521], [4.772, 8.794, 6.91], [8.608, 6.656, 12.071], [6.522, 4.073, 7.984], [7.016, 1.912, 6.372], [3.622, 9.763, 9.089], [6.17, 6.789, 8.031], [8.71, 8.222, 12.544], [5.922, 2.996, 6.893], [5.887, 7.631, 6.658], [7.711, 2.161, 11.898], [8.675, 8.676, 7.005], [3.4, 0.376, 11.384], [8.685, 10.321, 7.054], [1.119, 2.159, 11.238], [0.257, 4.085, 6.196], [2.465, 3.141, 6.821], [9.744, 5.905, 12.994], [2.119, 8.528, 7.339], [7.323, 1.287, 8.82], [10.026, 3.853, 7.65], [3.101, 0.407, 6.753], [5.366, 3.873, 5.633], [6.168, 4.876, 11.492], [0.922, 7.451, 7.402], [9.012, 3.185, 14.622], [7.088, 3.574, 11.256], [9.201, 5.213, 8.05], [3.157, 5.287, 11.823], [5.62, 5.448, 10.092], [3.167, 1.871, 7.501], [7.318, 8.254, 6.167], [9.675, 2.397, 23.238], [8.32, 9.401, 24.699], [3.069, 5.897, 24.709], [8.32, 5.897, 24.7], [9.688, 5.896, 23.232], [7.018, 4.144, 24.338], [9.688, 9.398, 23.23], [9.524, 7.456, 18.928], [1.691, 7.329, 18.861], [9.458, 9.392, 21.018], [1.773, 7.647, 24.339], [7.025, 7.648, 24.33], [1.647, 5.887, 21.019], [8.261, 0.661, 22.748], [5.87, 2.399, 24.767], [8.064, 4.123, 20.541], [8.356, 7.659, 20.617], [3.012, 4.14, 22.758], [1.542, 2.426, 20.828], [1.765, 0.649, 24.346], [6.976, 6.142, 20.313], [6.927, 8.98, 20.314], [1.522, 4.42, 18.83], [3.892, 0.652, 19.241], [5.307, 5.644, 19.306], [0.618, 2.397, 24.768], [5.54, 4.145, 22.954], [2.949, 0.685, 17.369], [2.643, 4.041, 20.628], [4.436, 5.898, 23.236], [0.292, 4.145, 22.955], [5.88, 5.902, 24.758], [9.273, 4.574, 18.974], [9.452, 5.88, 21.157], [3.024, 7.649, 22.754], [5.539, 0.651, 22.954], [4.423, 2.399, 23.245], [4.107, 2.408, 21.092], [5.294, 9.545, 19.41], [4.187, 5.79, 20.992], [5.881, 9.396, 24.76], [1.454, 0.666, 18.801], [5.55, 7.649, 22.942], [4.101, 3.947, 15.347], [7.018, 0.65, 24.337], [9.32, 2.493, 20.923], [4.435, 9.399, 23.238], [3.317, 7.528, 17.038], [3.061, 2.4, 24.727], [2.819, 7.626, 20.631], [8.262, 4.138, 22.75], [5.418, 2.353, 19.443], [0.628, 5.901, 24.762], [4.093, 7.614, 15.288], [3.069, 9.4, 24.71], [6.517, 0.676, 19.102], [0.292, 0.652, 22.955], [3.01, 0.661, 22.759], [3.118, 4.246, 16.99], [3.981, 3.919, 18.984], [1.767, 4.144, 24.345], [8.312, 2.399, 24.718], [4.321, 7.689, 19.089], [0.302, 7.648, 22.945], [6.78, 2.51, 20.91], [8.275, 7.65, 22.745], [2.49, 0.707, 20.712], [0.265, 5.851, 19.521], [1.677, 9.306, 20.637], [0.628, 9.395, 24.761], [6.528, 4.036, 18.982], [2.09, 5.945, 16.511], [3.36, 6.827, 11.679], [4.635, 5.839, 17.383], [2.898, 8.695, 13.347], [2.178, 2.415, 16.802], [5.802, 5.654, 15.074], [4.945, 1.731, 17.278], [0.467, 9.215, 18.709], [9.236, 1.862, 15.589], [10.194, 6.455, 15.813], [9.396, 10.359, 17.284], [5.038, 9.589, 17.339], [8.075, 0.682, 20.626], [10.361, 2.509, 18.134], [4.307, 0.381, 15.275], [6.216, 10.088, 10.051], [4.259, 2.068, 13.383], [4.19, 9.371, 21.127]]}, "structure_after_r2SCAN": {"cell_angstrom": [10.5, 10.5, 30.0], "elements": "O Si O O O O Si O O O Si O O O Si O O Si O Si O Si O O O Si O Si Si O Si Si O O O O Si O O O O O Si O O O O O Si Si Si Si O O O O O O O O Si O O Si Si Si O O Si O Si O Hf O O O Hf Hf Hf O O O Hf Hf O O O Hf Hf O O Hf O O O O Hf O O Hf Hf Hf O O O O O O Hf O Hf O O O O O Hf O Hf Hf O Hf O Hf O O O O O O Hf O Hf O O O O O Hf Hf O O O O O O Ba O Ba O Eu O Ba O O Eu Ba O Ba Ba O", "tags": "10101111011001011011101010001011110111000010000100101010010000010110110022222221112212211212111112211222112221112121212121212121221122121211121111111111111111111", "positions_angstrom": [[8.561, 4.301, 15.357], [9.276, 6.598, 8.949], [0.905, 10.397, 10.095], [2.996, 5.014, 5.232], [8.06, 2.6, 13.33], [0.525, 8.064, 13.86], [0.344, 4.626, 12.737], [7.058, 0.269, 15.692], [1.563, 6.036, 6.963], [8.772, 6.376, 10.453], [0.044, 0.802, 11.206], [9.256, 2.443, 7.517], [2.486, 1.594, 8.956], [9.049, 9.602, 14.639], [8.118, 1.306, 7.406], [9.042, 1.466, 11.099], [4.704, 4.571, 12.266], [5.619, 5.34, 8.503], [6.463, 1.075, 11.909], [2.546, 0.273, 9.978], [10.5, 3.458, 13.809], [3.418, 9.474, 7.486], [10.445, 10.305, 12.494], [8.483, 7.932, 8.431], [2.269, 8.981, 16.718], [4.455, 5.193, 5.935], [5.246, 6.572, 5.573], [1.819, 4.564, 6.3], [5.519, 0.159, 16.137], [4.248, 5.209, 7.593], [8.682, 0.166, 15.823], [1.183, 3.493, 10.324], [1.939, 4.948, 12.925], [0.098, 4.376, 11.162], [0.328, 7.123, 8.896], [7.063, 5.952, 12.292], [9.866, 9.026, 13.363], [2.659, 4.167, 10.588], [0.644, 3.569, 8.804], [4.739, 2.2, 7.649], [10.146, 8.079, 6.521], [4.772, 8.794, 6.91], [8.591, 6.578, 12.04], [6.522, 4.073, 7.984], [7.016, 1.912, 6.372], [3.622, 9.763, 9.089], [6.17, 6.789, 8.031], [8.731, 8.147, 12.456], [5.922, 2.996, 6.893], [5.887, 7.631, 6.658], [7.671, 2.101, 11.83], [8.675, 8.676, 7.005], [3.287, 0.301, 11.377], [8.685, 10.321, 7.054], [1.072, 2.096, 11.2], [0.257, 4.085, 6.196], [2.465, 3.141, 6.821], [9.682, 5.785, 12.97], [2.119, 8.528, 7.339], [7.323, 1.287, 8.82], [10.026, 3.853, 7.65], [3.101, 0.407, 6.753], [5.366, 3.873, 5.633], [6.141, 4.824, 11.467], [0.922, 7.451, 7.402], [9.05, 3.035, 14.532], [7.061, 3.532, 11.213], [9.201, 5.213, 8.05], [3.151, 5.232, 11.788], [5.607, 5.431, 10.08], [3.167, 1.871, 7.501], [7.318, 8.254, 6.167], [9.789, 2.04, 22.903], [8.434, 9.044, 24.363], [3.184, 5.54, 24.373], [8.434, 5.54, 24.365], [9.802, 5.539, 22.896], [7.133, 3.788, 24.002], [9.802, 9.041, 22.894], [9.581, 7.063, 18.589], [1.764, 7.018, 18.595], [9.597, 8.981, 20.666], [1.887, 7.29, 24.003], [7.139, 7.291, 23.994], [1.758, 5.549, 20.719], [8.376, 0.304, 22.413], [5.984, 2.042, 24.431], [8.167, 3.787, 20.222], [8.438, 7.275, 20.301], [3.126, 3.783, 22.422], [1.657, 2.114, 20.514], [1.879, 0.292, 24.01], [7.077, 5.766, 20.034], [7.064, 8.576, 19.828], [1.651, 4.121, 18.526], [3.991, 0.31, 18.928], [5.404, 5.294, 19.02], [0.732, 2.04, 24.432], [5.655, 3.788, 22.618], [3.024, 0.362, 17.088], [2.75, 3.716, 20.343], [4.55, 5.541, 22.9], [0.406, 3.788, 22.62], [5.994, 5.546, 24.423], [9.384, 4.255, 18.674], [9.568, 5.535, 20.836], [3.138, 7.292, 22.419], [5.654, 0.294, 22.618], [4.538, 2.042, 22.91], [4.209, 2.048, 20.774], [5.386, 9.208, 19.081], [4.295, 5.462, 20.685], [5.995, 9.039, 24.424], [1.578, 0.364, 18.518], [5.665, 7.292, 22.606], [4.157, 3.723, 15.114], [7.132, 0.293, 24.002], [9.446, 2.185, 20.593], [4.549, 9.042, 22.902], [3.369, 7.199, 16.79], [3.175, 2.043, 24.391], [2.928, 7.297, 20.336], [8.376, 3.781, 22.414], [5.507, 2.029, 19.128], [0.742, 5.544, 24.427], [4.208, 7.286, 15.078], [3.183, 9.043, 24.374], [6.554, 0.351, 18.788], [0.406, 0.295, 22.619], [3.125, 0.304, 22.424], [3.17, 3.957, 16.755], [4.077, 3.59, 18.71], [1.881, 3.788, 24.009], [8.426, 2.042, 24.382], [4.391, 7.371, 18.769], [0.416, 7.291, 22.61], [6.892, 2.194, 20.562], [8.389, 7.293, 22.409], [2.622, 0.406, 20.41], [0.373, 5.514, 19.229], [1.835, 8.993, 20.374], [0.742, 9.038, 24.426], [6.613, 3.713, 18.649], [2.135, 5.648, 16.261], [3.348, 6.758, 11.564], [4.665, 5.511, 17.141], [3.012, 8.612, 13.317], [2.285, 2.099, 16.498], [5.947, 5.364, 14.963], [4.997, 1.465, 16.99], [0.496, 8.92, 18.54], [9.291, 1.667, 15.424], [10.224, 6.317, 15.738], [9.307, 10.244, 17.252], [5.125, 9.321, 17.03], [8.23, 0.331, 20.218], [10.508, 2.218, 17.883], [4.342, 0.102, 14.997], [6.206, 10.043, 10.026], [4.12, 1.978, 13.269], [4.343, 9.009, 20.81]]}, "run_times": ["melt and quench of 2 cells with the learned potential PET-MAD, 64 runs (161 atoms): 1,944 to 5,264 s each on 4 vCPUs (AMD EPYC, Intel Xeon).", "r²SCAN relaxation in VASP, 128 runs (161 atoms): 1,142 to 6,429 s each on 16 vCPUs (AMD EPYC, Intel Xeon).", "HSE06 single point in VASP, 4 runs (161 atoms): 1,401 to 2,580 s each on 16 vCPUs (AMD EPYC)."]}